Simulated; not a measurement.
{"material": "amorphous SiO₂/largely crystalline HfO₂ with an oxide layer of 75% Ce and 25% Sr", "family": "dipole layers between amorphous silica and largely crystalline hafnia", "design": {"dopant": "Sr", "codopant": "Ce", "share": 75}, "added_cations_1e14_per_cm2": {"Ce": 5.44, "Sr": 1.81}, "method": "Learned potentials made this structure. NEP89 quenched the two films, and PET-MAD relaxed them, and then, with every mass set to 25 u, melted the middle of the stack at 5000 K, held it at 3200 K for 4.5 ps, cooled it to 1400 K in 9 ps and then to 100 K, and relaxed it. r²SCAN at 500 eV (PAW, Γ point, dipole correction) then relaxed it for up to 12 steps, towards 0.12 eV/Å. Atoms tagged 0 stayed where the potentials put them, and those tagged 2 moved as one body. The undoped stacks' and crystalline oxides' values were calculated beforehand in the DFT code, with the same PAW files. A threshold shift is the vacuum step of a blank, which is the same stack with a layer of HfO₂, less this stack's.", "check_against_measurements": "This method missed its check: for six elements, differences between mean shifts were 0.32 V off, where 0.25 was allowed and predicting no change gives 0.44. That supports a large change's direction, and not its size. The other quantities are unchecked. No measured shift was compared for Ce. Measured with Sr alone, in other stacks: the most negative of five caps of unknown dose (Kirsch et al., Applied Physics Letters, 2008), whose shifts were 0.25 to 0.6 V in size (Sivasubramani et al., VLSI Symposium 2007).", "limits": "There is no silicon channel, gate metal or fixed charge, and the layer was put at the interface by hand. The potentials have no explicit long-range electrostatics. PET-MAD's energies favour large dipoles more than r²SCAN's do, so it probably exaggerates differences between layers. The slab's free faces can set its gap. The melt's height is fixed by an assumed volume for each oxide, which the added thickness mostly repeats.", "note": "This is one small glass. Its step scatters from glass to glass by 0.6 to 1.2 V, depending on the layer, so only the mean of many is a prediction. A state's shares are as the DFT code divides it among the atoms, and another division would give other shares.", "zero_of_the_shifts": "The blank only adds HfO₂ to HfO₂, which should shift nothing, yet its vacuum step lies 0.26 ± 0.05 V from that of the stack with no layer, for an unknown cause. So the zero of these shifts is unsure by about that much, and those from the blank were mostly more negative than the measured ones.", "threshold_shift_of_all_cells_V": {"mean": -0.599, "standard_error": 0.063, "cells": 122, "mean_from_the_stack_with_no_layer": -0.347}, "r2SCAN": {"vacuum_step_hafnia_less_silica_eV": -0.477, "slab_gap_eV": 0.758, "highest_filled_state_shares": {"O": 0.96, "Si": 0.0, "Hf": 0.04, "Ce": 0.0, "Sr": 0.0}, "lowest_empty_state_shares": {"O": 0.04, "Si": 0.0, "Hf": 0.0, "Ce": 0.96, "Sr": 0.0}, "threshold_shift_V": -1.313, "largest_force_left_eV_per_angstrom": 0.073, "dopants": {"Ce": {"effective_coordination_number": 5.25, "oxygen_bond_angstrom": 2.244, "share_of_its_oxygens_on_Si": 0.48, "share_of_its_oxygens_on_Hf": 0.48}, "Sr": {"effective_coordination_number": 5.65, "oxygen_bond_angstrom": 2.613, "share_of_its_oxygens_on_Si": 0.58, "share_of_its_oxygens_on_Hf": 0.67}}, "Si_O_Si_bridges": 39, "oxygens_on_one_Si": 18, "O_O_bonds": 0}, "structure_from_the_learned_potentials": {"cell_angstrom": [10.5, 10.5, 30.0], "elements": "O O Si O Si O Si O O O O Si O Si O O Si O O O O O O Si O O O O Si O O O Si Si Si O O Si O O Si O Si O O Si Si O O Si O Si Si O Si Si O O O O O O O O O O O Si O O Si Si Hf O O Hf O Hf Hf O O O O O O Hf O Hf O O O O O Hf Hf O Hf Hf O O Hf Hf O O Hf Hf Hf O O Hf O Hf O O O O O O Hf Hf O O O Hf O Hf O O O O O O O O O O O O Hf O O O Hf Hf Ce O O O O O Ce Sr O O O Sr O Ce O O O Ce Ce O Ce O", "tags": "1110001100010010101011111100111101111010010011000101000010111001101101012222221122122222112122221221112112112121112222121212112111211111211211211111111111111111111111", "positions_angstrom": [[6.985, 2.861, 10.694], [1.901, 6.861, 12.45], [0.772, 7.67, 11.614], [10.055, 2.446, 9.253], [4.059, 4.326, 6.303], [10.076, 6.903, 8.095], [1.051, 9.957, 13.616], [8.021, 1.783, 12.884], [9.13, 8.247, 6.216], [6.52, 6.773, 8.058], [8.006, 0.011, 6.148], [5.124, 0.056, 11.711], [5.602, 4.932, 6.237], [1.937, 6.441, 5.995], [1.191, 7.656, 10.048], [5.473, 0.71, 6.886], [3.185, 4.795, 17.912], [7.048, 4.171, 8.29], [2.646, 3.366, 18.467], [9.766, 10.467, 8.001], [9.494, 0.632, 10.581], [7.89, 5.318, 10.612], [5.503, 7.926, 10.102], [3.124, 1.431, 9.769], [5.321, 4.834, 10.026], [9.817, 6.909, 11.809], [3.003, 5.303, 5.457], [2.064, 6.485, 7.621], [8.487, 2.687, 14.143], [5.369, 1.519, 12.517], [2.995, 5.61, 10.179], [10.495, 5.651, 14.833], [3.913, 1.186, 6.73], [8.271, 6.787, 11.233], [6.862, 4.271, 9.914], [6.678, 0.17, 11.102], [1.988, 3.63, 13.908], [9.46, 9.825, 6.511], [2.124, 9.226, 14.561], [7.665, 1.368, 8.343], [1.809, 9.397, 6.253], [8.126, 7.843, 10.02], [6.841, 5.403, 7.235], [6.835, 9.361, 8.262], [7.383, 7.025, 12.568], [0.209, 1.781, 10.605], [6.793, 7.977, 9.117], [0.389, 10.054, 5.727], [3.007, 0.001, 6.02], [4.381, 0.032, 19.628], [3.948, 2.685, 6.011], [3.795, 4.463, 9.418], [1.074, 7.456, 8.456], [0.328, 6.162, 5.69], [9.141, 1.09, 9.017], [9.542, 6.713, 6.568], [6.608, 2.794, 17.666], [3.537, 4.511, 7.784], [1.641, 1.128, 10.312], [3.518, 2.981, 10.028], [0.351, 2.798, 11.833], [3.166, 1.264, 8.175], [1.465, 8.93, 7.816], [1.499, 1.043, 13.469], [4.772, 9.241, 12.583], [2.218, 7.992, 5.491], [7.866, 4.178, 13.915], [6.858, 1.664, 11.786], [8.254, 5.712, 6.455], [4.055, 0.342, 10.518], [6.946, 0.243, 7.392], [0.921, 2.581, 13.345], [9.798, 8.867, 24.105], [2.795, 2.369, 22.537], [8.044, 4.773, 24.532], [8.047, 0.959, 23.017], [9.793, 2.372, 22.534], [4.546, 0.959, 23.02], [6.0, 0.78, 16.698], [8.278, 1.2, 20.84], [2.795, 7.617, 22.52], [1.047, 10.011, 24.537], [4.579, 9.7, 16.413], [8.05, 10.016, 24.538], [9.797, 5.09, 22.717], [6.297, 8.868, 24.109], [6.295, 10.344, 22.728], [1.048, 6.205, 23.0], [8.062, 6.401, 20.907], [10.123, 1.714, 18.752], [4.543, 10.015, 24.543], [1.074, 1.085, 20.829], [9.802, 7.618, 22.517], [2.797, 3.623, 24.118], [6.296, 3.626, 24.113], [8.044, 2.33, 24.489], [0.917, 0.056, 19.065], [9.795, 3.624, 24.116], [9.798, 10.344, 22.722], [0.946, 6.778, 20.849], [7.833, 10.334, 19.521], [7.632, 6.796, 17.472], [4.548, 2.328, 24.493], [4.59, 3.571, 20.286], [6.33, 7.517, 20.372], [1.047, 0.958, 23.016], [9.9, 2.719, 20.489], [1.109, 3.658, 20.625], [1.046, 7.569, 24.476], [9.608, 7.577, 20.357], [1.047, 4.767, 24.534], [10.488, 5.603, 16.927], [6.515, 5.968, 18.963], [9.741, 9.423, 19.307], [6.297, 5.091, 22.712], [8.049, 7.575, 24.471], [6.292, 2.37, 22.533], [2.798, 5.088, 22.72], [2.83, 2.59, 20.366], [8.047, 6.208, 22.998], [6.97, 9.885, 15.422], [4.548, 4.772, 24.534], [7.818, 8.893, 20.871], [2.796, 8.866, 24.108], [3.035, 0.671, 18.863], [8.744, 2.812, 17.53], [1.042, 2.324, 24.49], [4.59, 6.516, 20.893], [8.415, 4.988, 16.675], [0.871, 10.441, 17.003], [6.298, 7.62, 22.519], [7.923, 2.149, 15.566], [2.408, 4.852, 16.447], [5.773, 0.367, 18.803], [1.239, 7.207, 16.45], [9.014, 7.651, 16.115], [4.55, 7.574, 24.471], [6.607, 6.715, 15.639], [6.102, 4.008, 19.167], [2.796, 10.342, 22.724], [8.363, 3.624, 19.392], [4.315, 0.98, 20.925], [4.547, 6.206, 22.999], [2.819, 7.393, 20.293], [4.174, 6.95, 11.435], [4.774, 4.65, 17.66], [4.71, 1.94, 15.892], [2.796, 6.128, 18.74], [10.053, 9.953, 14.263], [3.774, 7.276, 15.639], [2.531, 8.75, 16.751], [2.217, 2.259, 16.289], [0.039, 3.644, 17.086], [10.097, 2.627, 14.296], [4.47, 8.921, 19.967], [5.807, 4.029, 15.543], [4.385, 6.225, 13.342], [5.36, 8.413, 14.758], [1.89, 8.77, 19.121], [0.846, 9.193, 12.176], [8.115, 0.64, 17.598], [9.175, 9.828, 16.122], [2.309, 5.941, 14.481], [9.528, 6.582, 18.519], [8.506, 6.214, 14.338], [7.108, 8.432, 18.506]]}, "structure_after_r2SCAN": {"cell_angstrom": [10.5, 10.5, 30.0], "elements": "O O Si O Si O Si O O O O Si O Si O O Si O O O O O O Si O O O O Si O O O Si Si Si O O Si O O Si O Si O O Si Si O O Si O Si Si O Si Si O O O O O O O O O O O Si O O Si Si Hf O O Hf O Hf Hf O O O O O O Hf O Hf O O O O O Hf Hf O Hf Hf O O Hf Hf O O Hf Hf Hf O O Hf O Hf O O O O O O Hf Hf O O O Hf O Hf O O O O O O O O O O O O Hf O O O Hf Hf Ce O O O O O Ce Sr O O O Sr O Ce O O O Ce Ce O Ce O", "tags": "1110001100010010101011111100111101111010010011000101000010111001101101012222221122122222112122221221112112112121112222121212112111211111211211211111111111111111111111", "positions_angstrom": [[6.951, 2.825, 10.684], [1.848, 6.929, 12.456], [0.718, 7.708, 11.597], [10.055, 2.446, 9.253], [4.059, 4.326, 6.303], [10.076, 6.903, 8.095], [0.848, 10.018, 13.609], [8.004, 1.735, 12.857], [9.13, 8.247, 6.216], [6.52, 6.773, 8.058], [8.006, 0.011, 6.148], [5.077, 0.034, 11.705], [5.602, 4.932, 6.237], [1.937, 6.441, 5.995], [1.183, 7.683, 10.045], [5.473, 0.71, 6.886], [2.784, 4.709, 17.859], [7.048, 4.171, 8.29], [2.227, 3.292, 18.441], [9.766, 10.467, 8.001], [9.485, 0.634, 10.583], [7.907, 5.267, 10.594], [5.506, 7.911, 10.112], [3.108, 1.428, 9.764], [5.311, 4.814, 10.031], [9.796, 6.901, 11.772], [3.003, 5.303, 5.457], [2.064, 6.485, 7.621], [8.398, 2.654, 14.132], [5.332, 1.497, 12.511], [2.986, 5.605, 10.18], [10.1, 5.636, 14.823], [3.913, 1.186, 6.73], [8.268, 6.747, 11.202], [6.849, 4.243, 9.908], [6.637, 0.126, 11.113], [1.929, 3.703, 13.811], [9.46, 9.825, 6.511], [1.906, 9.323, 14.604], [7.665, 1.368, 8.343], [1.809, 9.397, 6.253], [8.128, 7.818, 10.003], [6.841, 5.403, 7.235], [6.835, 9.361, 8.262], [7.304, 6.95, 12.489], [0.204, 1.78, 10.587], [6.793, 7.977, 9.117], [0.389, 10.054, 5.727], [3.007, 0.001, 6.02], [3.846, -0.04, 19.56], [3.948, 2.685, 6.011], [3.784, 4.453, 9.417], [1.074, 7.456, 8.456], [0.328, 6.162, 5.69], [9.141, 1.09, 9.017], [9.542, 6.713, 6.568], [6.255, 2.766, 17.448], [3.537, 4.511, 7.784], [1.632, 1.112, 10.316], [3.497, 2.978, 10.032], [0.343, 2.878, 11.738], [3.166, 1.264, 8.175], [1.465, 8.93, 7.816], [1.309, 1.103, 13.44], [4.664, 9.227, 12.565], [2.218, 7.992, 5.491], [7.493, 4.005, 14.046], [6.824, 1.627, 11.775], [8.254, 5.712, 6.455], [4.044, 0.335, 10.495], [6.946, 0.243, 7.392], [0.836, 2.67, 13.265], [9.291, 8.831, 24.078], [2.287, 2.333, 22.509], [7.536, 4.737, 24.504], [7.54, 0.923, 22.989], [9.286, 2.336, 22.506], [4.038, 0.923, 22.992], [5.51, 0.705, 16.76], [7.802, 1.17, 20.808], [2.288, 7.581, 22.492], [0.539, 9.975, 24.51], [4.169, 9.6, 16.51], [7.542, 9.98, 24.51], [9.29, 5.054, 22.69], [5.79, 8.832, 24.082], [5.788, 10.308, 22.7], [0.541, 6.169, 22.972], [7.572, 6.361, 20.867], [9.664, 1.653, 18.695], [4.036, 9.979, 24.515], [0.612, 1.085, 20.766], [9.294, 7.582, 22.49], [2.29, 3.587, 24.09], [5.789, 3.59, 24.085], [7.537, 2.294, 24.461], [0.431, 0.002, 19.047], [9.288, 3.588, 24.088], [9.291, 10.308, 22.694], [0.453, 6.704, 20.825], [7.36, 10.279, 19.524], [7.197, 6.835, 17.46], [4.04, 2.292, 24.466], [4.191, 3.537, 20.198], [5.83, 7.445, 20.342], [0.539, 0.922, 22.988], [9.434, 2.664, 20.473], [0.61, 3.668, 20.589], [0.539, 7.533, 24.448], [9.123, 7.54, 20.366], [0.54, 4.731, 24.506], [10.059, 5.611, 16.944], [6.086, 5.908, 18.89], [9.275, 9.398, 19.383], [5.789, 5.055, 22.684], [7.542, 7.539, 24.443], [5.784, 2.334, 22.505], [2.291, 5.052, 22.692], [2.374, 2.675, 20.41], [7.54, 6.172, 22.97], [6.469, 9.935, 15.373], [4.041, 4.736, 24.506], [7.292, 8.844, 20.853], [2.289, 8.83, 24.08], [2.556, 0.406, 18.618], [8.376, 2.754, 17.495], [0.535, 2.288, 24.462], [4.091, 6.454, 20.851], [8.051, 5.055, 16.614], [0.356, 10.34, 16.972], [5.791, 7.584, 22.491], [8.125, 1.906, 15.542], [2.134, 4.725, 16.337], [5.283, 0.363, 18.841], [0.867, 7.119, 16.373], [8.543, 7.741, 16.035], [4.043, 7.538, 24.443], [6.192, 6.718, 15.607], [5.701, 3.939, 19.047], [2.289, 10.306, 22.696], [7.9, 3.562, 19.342], [3.663, 0.939, 20.827], [4.04, 6.17, 22.971], [2.316, 7.304, 20.268], [4.169, 6.906, 11.463], [4.37, 4.566, 17.595], [4.246, 1.846, 15.877], [2.337, 6.04, 18.667], [9.834, 10.035, 14.207], [3.351, 7.227, 15.641], [2.081, 8.728, 16.828], [1.789, 2.146, 16.313], [-0.342, 3.676, 17.137], [10.0, 2.864, 14.162], [3.951, 8.858, 19.918], [5.151, 3.996, 15.35], [4.259, 6.21, 13.381], [4.898, 8.428, 14.804], [1.346, 8.653, 19.088], [0.724, 9.229, 12.172], [7.618, 0.538, 17.574], [8.723, 9.941, 15.97], [1.933, 5.938, 14.492], [9.07, 6.632, 18.474], [8.069, 6.13, 14.401], [6.587, 8.409, 18.49]]}, "run_times": ["melt and quench of 2 cells with the learned potential PET-MAD, 64 runs (166 atoms): 2,033 to 5,588 s each on 4 vCPUs (AMD EPYC, Intel Xeon).", "r²SCAN relaxation, 128 runs (166 atoms): 487 to 14,001 s each on 16 vCPUs (AMD EPYC, Intel Xeon).", "HSE06 single point, 4 runs (166 atoms): 531 to 1,068 s each on 16 vCPUs (AMD EPYC, Intel Xeon)."]}